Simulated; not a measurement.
{"formula": "C12H12Cl2N2Pt", "space_group": "C2/c", "property": "Bader charges", "method": {"name": "r²SCAN+rVV10, with Bader's analysis of the density", "program": "our DFT code", "known_error": "In our tests on over 100 crystals, our DFT code's and VASP's mean charges of an element differed by 0.01 e in the median, and by about 0.3 e at most, in perchlorates, where our DFT code's match a calculation with all the electrons."}, "notes": ["Sites are numbered by element in the order of the structure's list, and are given only where an element's atoms differ by 0.05 e or more.", "A Bader charge is not an oxidation state: in a salt it's usually smaller, and in an alloy it also counts how the atoms share the space.", "Our own script averages the atoms' charges, and gives any maximum of the density on a bond between two like atoms of a non-metal or metalloid to those atoms.", "The values leave out spin–orbit coupling.", "The remaining notes are on the crystal's structure and ground state.", "In a crystal of molecules, the gap in r²SCAN+rVV10 was typically 35 to 45% narrower than by G₀W₀ in our tests.", "With spin–orbit coupling a gap in r²SCAN+rVV10 is usually too narrow, so it needn't be nearer the real one than the gap without."], "values": {"mean_charges_e": {"N": -1.25, "H": 0.08, "Pt": 0.73, "C": 0.16, "Cl": -0.54}, "charges_of_unlike_sites_e": {"H1": 0.11, "H2": 0.13, "H3": 0.09, "H4": 0.08, "H5": 0.02, "H6": 0.03, "C1": 0.46, "C2": -0.01, "C3": 0.51, "C4": -0.01, "C5": 0.03, "C6": -0.02}, "mean_basin_volumes_Å3": {"N": 11.3, "H": 6.2, "Pt": 22.1, "C": 9.9, "Cl": 30.5}}, "structure": {"cell": {"a": 12.834, "b": 9.09, "c": 11.873, "beta": 120.31}, "sites": [["N", "8f", 0.0657, 0.0369, 0.377], ["H", "8f", 0.0402, 0.3325, 0.8525], ["H", "8f", 0.1576, 0.1588, 0.5444], ["H", "8f", 0.1607, 0.3105, 0.0908], ["H", "8f", 0.1576, 0.4863, 0.745], ["H", "8f", 0.2158, 0.0249, 0.7705], ["H", "8f", 0.2345, 0.3419, 0.7156], ["Pt", "4e", 0, 0.2049, 0.25], ["C", "8f", 0.0346, 0.0988, 0.8207], ["C", "8f", 0.0676, 0.2248, 0.8969], ["C", "8f", 0.1345, 0.0478, 0.5068], ["C", "8f", 0.1365, 0.2123, 0.0312], ["C", "8f", 0.1737, 0.0745, 0.0887], ["C", "8f", 0.2463, 0.445, 0.7677], ["Cl", "8f", 0.0775, 0.385, 0.4079]], "relaxed_in": "r²SCAN+rVV10", "starting_structure": "a measured one from the Crystallography Open Database"}, "ground_state": {"method": "r²SCAN+rVV10", "program": "our DFT code", "energy_above_hull_meV_per_atom": 192, "magnetic_order": "none"}, "run_times": {"this_property": ["Our DFT code, r²SCAN+rVV10 single point with Bader charges (58 atoms, 64 k-points): 74 s on 16 vCPUs (Intel Xeon)."]}}